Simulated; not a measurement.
{"formula": "K2NaCrH6", "space_group": "Fm-3m", "property": "orbital make-up of the electronic states", "method": {"name": "r²SCAN, with Löwdin's projections of the states", "program": "our DFT code", "known_error": "In our tests on 61 crystals, our DFT code and VASP agreed within 0.05 eV on a centre and 1 point on a share nine times in ten, but another choice of orbitals often changes a share by 10 to 60% of itself, and typically moves a centre by 0.1 eV, or by 0.3 for an early metal's d and 0.7 for a metal's p."}, "notes": ["Our DFT code projects the states on free atoms' orbitals, made orthogonal by Löwdin's method, and our own script averages over energy, so counts and shares are approximate.", "A shell's centre is the mean energy of the middle 80% of its filled states, over all its element's atoms, and its marks are the means around their 10% and 90% points. Its count includes its share of the bonds, so a formally empty shell has one too.", "Energies are from the valence-band top, and states are counted down to −12 eV, or −17 for K 3p and Cr 3d. A shell may have gaps between its marks, so its centre is a mean and needn't be a level. Weight in a distant band can pull a mark far out, and the centre too.", "The shares of the highest filled and the lowest empty state are means over any states that are degenerate with them. Those within 0.3 eV can differ, since a flatter band nearby can outweigh that state.", "The rest of the states lies in shells that aren't named, such as most elements' outer s, or in no orbital, as between the atoms. Most metals' empty p shells aren't projected on, so their neighbours' counts and shares take in part of that weight.", "The remaining notes are on the crystal's structure and ground state.", "r²SCAN can choose the wrong magnetic order, or give one to a crystal that really has none."], "caution": "The crystal's structure or ground state is in some doubt; see the notes after the results.", "structure": {"cell": {"a": 8.108}, "sites": [["K", "8c", 0.25, 0.25, 0.25], ["Na", "4a", 0, 0, 0], ["Cr", "4b", 0.5, 0.5, 0.5], ["H", "24e", 0.2842, 0, 0]], "relaxed_in": "r²SCAN", "starting_structure": "a calculated one from the Alexandria database"}, "values": {"filled_shells": {"K 3p": {"electrons_per_atom": 6.0, "centre_eV": -12.56, "lower_mark_eV": -12.6, "upper_mark_eV": -12.5}, "Cr 3d": {"electrons_per_atom": 4.8, "centre_eV": -0.58, "lower_mark_eV": -2.0, "upper_mark_eV": 0.0}, "H 1s": {"electrons_per_atom": 1.4, "centre_eV": -1.54, "lower_mark_eV": -3.4, "upper_mark_eV": -0.9}}, "shares_within_0.3_eV_of_the_valence_band_top_percent": {"Cr 3d": 99, "the rest": 1}, "shares_within_0.3_eV_of_the_conduction_band_bottom_percent": {"Cr 3d": 43, "H 1s": 20, "the rest": 37}, "shares_of_the_highest_filled_state_percent": {"Cr 3d": 100}, "shares_of_the_lowest_empty_state_percent": {"Cr 3d": 46, "H 1s": 15, "the rest": 39}}, "ground_state": {"method": "r²SCAN", "program": "our DFT code", "energy_above_hull_meV_per_atom": 0, "magnetic_order": "antiferromagnetic"}, "notes_on_the_results": {"notes": ["The highest energy at which K 3p holds most of the states is −12.41 eV, and the next band begins 7.70 eV above that.", "The remaining notes are on the crystal's structure and ground state.", "Without a U, the gap in r²SCAN of a compound with moments on an open d shell can be several times too narrow."]}, "run_times": {"this_property": ["Our DFT code, r²SCAN single point with density of states (20 atoms, 75 k-points, 700-point k-mesh for the density of states, spin-polarised): 18 s on 16 vCPUs (AMD EPYC)."]}}